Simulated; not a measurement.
{"formula": "C11H9ClCuN9", "space_group": "P2_1/m", "property": "orbital make-up of the electronic states", "method": {"name": "r²SCAN+rVV10, with Löwdin's projections of the states", "program": "our DFT code", "known_error": "In our tests on 61 crystals, our DFT code and VASP agreed within 0.05 eV on a centre and 1 point on a share nine times in ten, but another choice of orbitals often changes a share by 10 to 60% of itself, and typically moves a centre by 0.1 eV, or by 0.3 for an early metal's d and 0.7 for a metal's p."}, "notes": ["Our DFT code projects the states on free atoms' orbitals, made orthogonal by Löwdin's method, and our own script averages over energy, so counts and shares are approximate.", "A shell's centre is the mean energy of the middle 80% of its filled states, over all its element's atoms, and its marks are the means around their 10% and 90% points. Its count includes its share of the bonds, so a formally empty shell has one too.", "What a shell has below the lowest energy that is counted, as in the 2s bands of N, O and F, is left out, so its count can be short.", "Energies are from the valence-band top, and states are counted down to −12 eV. A shell may have gaps between its marks, so its centre is a mean and needn't be a level. Weight in a distant band can pull a mark far out, and the centre too.", "The shares of the highest filled and the lowest empty state are means over any states that are degenerate with them. Those within 0.3 eV can differ, since a flatter band nearby can outweigh that state.", "The rest of the states lies in shells that aren't named, such as most elements' outer s, or in no orbital, as between the atoms. Most metals' empty p shells aren't projected on, so their neighbours' counts and shares take in part of that weight.", "The remaining notes are on the crystal's structure and ground state.", "Without a U, the gap in r²SCAN+rVV10 of a compound with moments on an open d shell can be several times too narrow.", "r²SCAN+rVV10 can choose the wrong magnetic order, or give one to a crystal that really has none."], "caution": "The crystal's structure or ground state is in some doubt; see the notes after the results.", "values": {"filled_shells": {"Cu 3d": {"electrons_per_atom": 9.4, "centre_eV": -2.66, "lower_mark_eV": -4.8, "upper_mark_eV": -1.2}, "C 2p": {"electrons_per_atom": 2.4, "centre_eV": -6.43, "lower_mark_eV": -9.7, "upper_mark_eV": -3.4}, "N 2p": {"electrons_per_atom": 3.1, "centre_eV": -5.57, "lower_mark_eV": -10.0, "upper_mark_eV": -2.0}, "H 1s": {"electrons_per_atom": 0.6, "centre_eV": -6.28, "lower_mark_eV": -8.6, "upper_mark_eV": -4.5}, "Cl 3p": {"electrons_per_atom": 5.6, "centre_eV": -3.05, "lower_mark_eV": -4.6, "upper_mark_eV": -1.4}}, "shares_within_0.3_eV_of_the_valence_band_top_percent": {"N 2p": 59, "Cu 3d": 22, "Cl 3p": 7, "C 2p": 5, "the rest": 5}, "shares_within_0.3_eV_of_the_conduction_band_bottom_percent": {"N 2p": 85, "Cu 3d": 6, "C 2p": 4, "Cl 3p": 1, "the rest": 3}, "shares_of_the_highest_filled_state_percent": {"N 2p": 58, "Cu 3d": 24, "Cl 3p": 6, "C 2p": 6, "the rest": 6}, "shares_of_the_lowest_empty_state_percent": {"N 2p": 89, "C 2p": 6, "Cu 3d": 2, "the rest": 3}}, "structure": {"cell": {"a": 3.765, "b": 14.744, "c": 11.267, "beta": 93.69}, "sites": [["Cu", "2e", 0.0964, 0.25, 0.2091], ["C", "2e", 0.5398, 0.25, 0.5713], ["C", "4f", -0.0388, 0.0331, 0.8056], ["C", "4f", 0.1117, 0.606, 0.1092], ["C", "4f", 0.112, 0.5938, 0.6608], ["C", "4f", 0.2148, 0.6711, 0.589], ["C", "4f", 0.3785, 0.6679, 0.4819], ["N", "2e", 0.8605, 0.25, 0.3605], ["N", "4f", 0.0974, 0.1146, 0.2497], ["N", "4f", 0.1735, 0.049, 0.1748], ["N", "4f", 0.1419, 0.0555, 0.7102], ["N", "4f", 0.2173, 0.5108, 0.636], ["H", "2e", 0.4057, 0.25, 0.6535], ["H", "4f", 0.2754, 0.581, 0.0402], ["H", "4f", 0.1345, 0.1335, 0.9332], ["H", "4f", 0.2491, 0.6621, 0.156], ["H", "4f", 0.4455, 0.6033, 0.4436], ["Cl", "2e", 0.5349, 0.25, 0.0802]], "relaxed_in": "r²SCAN+rVV10", "starting_structure": "a measured one from the Crystallography Open Database"}, "ground_state": {"method": "r²SCAN+rVV10", "program": "our DFT code", "energy_above_hull_meV_per_atom": 352, "magnetic_order": "antiferromagnetic"}, "notes_on_the_results": {"notes": ["The remaining notes are on the crystal's structure and ground state.", "The crystal's relaxation moved far from the starting structure.", "Its volume ends 8% smaller than in the measured structure from which it began. The calculation leaves out thermal and zero-point expansion."]}, "run_times": {"this_property": ["Our DFT code, r²SCAN+rVV10 single point with density of states (124 atoms, 36 k-points, 160-point k-mesh for the density of states, spin-polarised): 11 min on 16 vCPUs (AMD EPYC)."]}}